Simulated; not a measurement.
{"material": "monolayer MoSe₂ on Ag(100)", "family": "contacts to monolayer semiconductors", "design": {"channel": "MoSe2", "contact": "Ag", "face": "(100)"}, "system": "monolayer MoSe₂ on Ag(100)", "channel": "MoSe₂", "contact": "Ag", "contact_structure": "fcc", "contact_face": "(100)", "method": "One unstrained sheet on a slab of the contact, relaxed in r²SCAN+rVV10 by our DFT code, with 0.1 eV of Gaussian smearing, from a structure that the learned potential PET-MAD had chosen and relaxed. The Fermi level and the electrostatic potential are from r²SCAN+rVV10 single points in our DFT code. The work of separation is from r²SCAN+rVV10 single points on the whole and its two parts, in our DFT code. The free sheet's HSE06 band edges, from our DFT code, with corrections for spin–orbit coupling and the k-mesh from r²SCAN+rVV10 in VASP 6.6.1 (our patched build), are placed by the electrostatic potential at the sheet's innermost atoms. The values are the cells' weighted mean. The sheet can shift the work function even of this contact's underside, so that is taken from a single point on each bare slab, with the contact's atoms left in place, in r²SCAN+rVV10 in our DFT code. The change in the vacuum level is counted from that bare underside too, so it includes any change that the sheet makes by moving the contact's top atoms.", "check_against_measurements": {"summary": "Against published spectra of 18 monolayers on clean conductors (such as those of Bruix et al.), hole barriers were 0.20 eV off (root mean square, and 0.64 at worst), and the change from one channel to another 0.13 eV off, while three monolayer transistors' electron barriers (Xing et al. and Liu et al.) were 0.16 to 0.63 eV under the calculated ones. The change from one contact to another is much less sure: in those spectra it was 0.23 eV off, no better than predicting no change (0.20), and in devices, mostly of thicker flakes that were calculated as one sheet, it was 0.34 eV off against 0.42, a gain that rests on one laboratory's series, with only 5 of 14 large calculated changes measured at half their size or more. One more measured contact gave no result, as its relaxation didn't settle. A later comparison, with one spectrum each of MoSSe, WSSe, PtTe₂, phosphorene, arsenene and PbI₂ (such as that of Sakano et al.), was worse: their hole barriers were 0.38 eV off (0.73 for phosphorene), and a change of channel 0.41 eV, against 0.73 for predicting none. Beyond those, only the dichalcogenides of Mo and W, PtSe₂, InSe and GaSe were compared. The other properties, the metallic compounds and most of the other contacts weren't.", "properties": {"electron barrier": {"bar": "missed, with an error of 0.23 eV in a change of contact in spectra, against 0.20 for predicting no change, though it met the bar in devices and, over all the spectra, for a change of channel", "least_change_taken_as_resolved": "0.45 eV"}, "hole barrier": {"bar": "missed, with an error of 0.23 eV in a change of contact in spectra, against 0.20 for predicting no change, though it met the bar in devices and, over all the spectra, for a change of channel", "least_change_taken_as_resolved": "0.45 eV"}}, "failed": {"a barrier's change between two contacts, against spectra": "an error in a change of 0.23 eV, against a bar of 0.40 and 0.20 for predicting no change, though it beat that against devices"}}, "limits": "This is an ideal, clean and static contact to an undoped sheet, unlike a metal that is evaporated straight onto one. The free sheet's edges are moved rigidly, which leaves out the contact's screening of the gap and the mixing of their states. Barriers read from transistors can be far lower. Only pure Fe, Co and Ni have spin, and no charge density wave is looked for, though a contact's free top layer can relax into one. A thin slab's work function and the change in its vacuum level swing with its thickness, and the sheet can settle differently on each slab. Here the two slabs' changes are 0.16 eV apart (3.7% of the work function).", "caution": "Some of these results are doubtful; see the notes after them.", "definitions": "The electron barrier is the sheet's conduction edge less the Fermi level, and the hole barrier the Fermi level less its valence edge. The spacing is between the two facing planes of atoms. The work of separation parts the two without letting either relax.", "free_sheet": {"structure": "2H", "lattice_A": [3.304, 3.304], "ionisation_energy_eV": 5.622, "electron_affinity_eV": 3.817}, "values": {"electron_barrier_eV": 0.521, "hole_barrier_eV": 1.284, "work_function_of_slab_underside_eV": 4.258, "vacuum_level_change_on_adding_sheet_eV": 0.082, "rigid_work_of_separation_J_per_m2": 0.789, "spacing_between_outer_planes_A": 2.71}, "cells": [{"contact_thickness": "5 planes", "contact_strains": [0.0029, -0.0074], "area_A2": 66.16, "weight": 0.5, "values": {"electron_barrier_eV": 0.55, "hole_barrier_eV": 1.255, "work_function_of_slab_underside_eV": 4.212, "vacuum_level_change_on_adding_sheet_eV": 0.162, "rigid_work_of_separation_J_per_m2": 0.799, "spacing_between_outer_planes_A": 2.713}, "largest_force_eV_per_A": 0.032, "structure_from_learned_potential": {"cell_A": [[0.0, 5.722, 0.0], [-11.563, -2.861, 0.0], [0.0, 0.0, 28.287]], "symbols": ["Mo", "Se", "Se", "Mo", "Se", "Se", "Mo", "Se", "Se", "Mo", "Se", "Se", "Mo", "Se", "Se", "Mo", "Se", "Se", "Mo", "Se", "Se", "Ag", "Ag", "Ag", "Ag", "Ag", "Ag", "Ag", "Ag", "Ag", "Ag", "Ag", "Ag", "Ag", "Ag", "Ag", "Ag", "Ag", "Ag", "Ag", "Ag", "Ag", "Ag", "Ag", "Ag", "Ag", "Ag", "Ag", "Ag", "Ag", "Ag", "Ag", "Ag", "Ag", "Ag", "Ag", "Ag", "Ag", "Ag", "Ag", "Ag"], "positions_A": [[-20.467, 1.031, 19.618], [-20.465, 2.939, 21.283], [-20.463, 2.94, 17.974], [-17.162, 1.032, 19.617], [-17.164, 2.939, 21.283], [-17.162, 2.941, 17.974], [-18.814, 3.898, 19.617], [-18.815, 5.803, 21.282], [-18.814, 5.795, 17.956], [-13.858, 1.034, 19.621], [-13.862, 2.941, 21.287], [-13.863, 2.939, 17.973], [-15.512, 3.898, 19.62], [-15.511, 5.803, 21.285], [-15.504, 5.797, 17.963], [-10.554, 1.037, 19.621], [-10.556, 2.942, 21.286], [-10.56, 2.936, 17.964], [-12.209, 3.895, 19.622], [-12.206, 5.802, 21.287], [-12.2, 5.8, 17.973], [0.023, -0.003, 15.25], [-2.871, -0.001, 15.247], [-5.775, 0.002, 15.245], [-8.68, 0.002, 15.245], [-0.02, 2.86, 15.248], [-2.913, 2.858, 15.252], [-5.79, 2.863, 15.247], [-8.662, 2.863, 15.246], [-10.118, 1.43, 13.21], [-1.445, 4.292, 13.21], [-4.336, 4.292, 13.21], [-7.227, -1.43, 13.21], [-10.118, -1.43, 13.21], [-1.445, 1.43, 13.21], [-4.336, 1.43, 13.21], [-7.227, 1.43, 13.21], [-8.672, 0.0, 11.124], [0.0, 2.861, 11.124], [-2.891, 2.861, 11.124], [-5.781, 2.861, 11.124], [-8.672, 2.861, 11.124], [0.0, 0.0, 11.124], [-2.891, 0.0, 11.124], [-5.781, 0.0, 11.124], [-7.227, -1.43, 9.037], [-10.118, -1.43, 9.037], [-1.445, 1.43, 9.037], [-4.336, 1.43, 9.037], [-7.227, 1.43, 9.037], [-10.118, 1.43, 9.037], [-1.445, 4.292, 9.037], [-4.336, 4.292, 9.037], [-5.781, 2.861, 7.0], [-8.672, 2.861, 7.0], [0.0, 0.0, 7.0], [-2.891, 0.0, 7.0], [-5.781, 0.0, 7.0], [-8.672, 0.0, 7.0], [0.0, 2.861, 7.0], [-2.891, 2.861, 7.0]]}, "structure_after_dft": {"cell_A": [[0.0, 5.722, 0.0], [-11.563, -2.861, 0.0], [0.0, 0.0, 28.287]], "symbols": ["Mo", "Se", "Se", "Mo", "Se", "Se", "Mo", "Se", "Se", "Mo", "Se", "Se", "Mo", "Se", "Se", "Mo", "Se", "Se", "Mo", "Se", "Se", "Ag", "Ag", "Ag", "Ag", "Ag", "Ag", "Ag", "Ag", "Ag", "Ag", "Ag", "Ag", "Ag", "Ag", "Ag", "Ag", "Ag", "Ag", "Ag", "Ag", "Ag", "Ag", "Ag", "Ag", "Ag", "Ag", "Ag", "Ag", "Ag", "Ag", "Ag", "Ag", "Ag", "Ag", "Ag", "Ag", "Ag", "Ag", "Ag", "Ag"], "positions_A": [[-20.464, 1.038, 19.586], [-20.462, 2.949, 21.242], [-20.46, 2.952, 17.927], [-17.158, 1.038, 19.585], [-17.161, 2.948, 21.242], [-17.162, 2.952, 17.928], [-18.811, 3.911, 19.588], [-18.811, 5.815, 21.245], [-18.812, 5.806, 17.907], [-13.854, 1.042, 19.588], [-13.858, 2.951, 21.245], [-13.864, 2.95, 17.923], [-15.509, 3.909, 19.589], [-15.506, 5.814, 21.246], [-15.5, 5.808, 17.912], [-10.551, 1.047, 19.588], [-10.553, 2.953, 21.246], [-10.56, 2.947, 17.914], [-12.206, 3.904, 19.589], [-12.202, 5.812, 21.246], [-12.196, 5.811, 17.922], [0.034, -0.006, 15.209], [-2.858, -0.004, 15.208], [-5.769, -0.003, 15.205], [-8.688, -0.003, 15.205], [-0.035, 2.857, 15.208], [-2.925, 2.855, 15.208], [-5.796, 2.853, 15.204], [-8.657, 2.854, 15.204], [-10.118, 1.43, 13.184], [-1.445, 4.292, 13.184], [-4.336, 4.292, 13.184], [-7.227, -1.43, 13.184], [-10.118, -1.43, 13.184], [-1.445, 1.43, 13.184], [-4.336, 1.43, 13.184], [-7.227, 1.43, 13.184], [-8.672, 0.0, 11.138], [0.0, 2.861, 11.138], [-2.891, 2.861, 11.138], [-5.781, 2.861, 11.138], [-8.672, 2.861, 11.138], [0.0, 0.0, 11.138], [-2.891, 0.0, 11.138], [-5.781, 0.0, 11.138], [-7.227, -1.43, 9.097], [-10.118, -1.43, 9.097], [-1.445, 1.43, 9.097], [-4.336, 1.43, 9.097], [-7.227, 1.43, 9.097], [-10.118, 1.43, 9.097], [-1.445, 4.292, 9.097], [-4.336, 4.292, 9.097], [-5.781, 2.861, 7.083], [-8.672, 2.861, 7.083], [0.0, 0.0, 7.083], [-2.891, 0.0, 7.083], [-5.781, 0.0, 7.083], [-8.672, 0.0, 7.083], [0.0, 2.861, 7.083], [-2.891, 2.861, 7.083]]}}, {"contact_thickness": "6 planes", "contact_strains": [0.0029, -0.0074], "area_A2": 66.16, "weight": 0.5, "values": {"electron_barrier_eV": 0.492, "hole_barrier_eV": 1.313, "work_function_of_slab_underside_eV": 4.304, "vacuum_level_change_on_adding_sheet_eV": 0.003, "rigid_work_of_separation_J_per_m2": 0.779, "spacing_between_outer_planes_A": 2.708}, "largest_force_eV_per_A": 0.016, "structure_from_learned_potential": {"cell_A": [[0.0, 5.722, 0.0], [-11.563, -2.861, 0.0], [0.0, 0.0, 30.381]], "symbols": ["Mo", "Se", "Se", "Mo", "Se", "Se", "Mo", "Se", "Se", "Mo", "Se", "Se", "Mo", "Se", "Se", "Mo", "Se", "Se", "Mo", "Se", "Se", "Ag", "Ag", "Ag", "Ag", "Ag", "Ag", "Ag", "Ag", "Ag", "Ag", "Ag", "Ag", "Ag", "Ag", "Ag", "Ag", "Ag", "Ag", "Ag", "Ag", "Ag", "Ag", "Ag", "Ag", "Ag", "Ag", "Ag", "Ag", "Ag", "Ag", "Ag", "Ag", "Ag", "Ag", "Ag", "Ag", "Ag", "Ag", "Ag", "Ag", "Ag", "Ag", "Ag", "Ag", "Ag", "Ag", "Ag", "Ag"], "positions_A": [[-13.031, 3.899, 21.712], [-13.032, 5.804, 23.377], [-13.031, 5.796, 20.05], [-9.729, 3.899, 21.715], [-9.729, 5.804, 23.38], [-9.721, 5.798, 20.057], [-11.379, 6.754, 21.712], [-11.382, 8.662, 23.377], [-11.379, 8.664, 20.068], [-6.426, 3.896, 21.716], [-6.423, 5.804, 23.381], [-6.418, 5.801, 20.068], [-8.075, 6.758, 21.716], [-8.078, 8.664, 23.381], [-8.08, 8.662, 20.067], [-3.122, 3.893, 21.712], [-3.119, 5.801, 23.377], [-3.118, 5.802, 20.069], [-4.771, 6.76, 21.715], [-4.773, 8.666, 23.381], [-4.777, 8.659, 20.058], [0.006, 0.002, 17.338], [-2.897, 0.002, 17.338], [-5.8, -0.002, 17.341], [-8.694, -0.003, 17.345], [-0.009, 2.862, 17.342], [-2.882, 2.863, 17.341], [-5.76, 2.858, 17.344], [-8.654, 2.86, 17.34], [-10.118, 1.43, 15.304], [-1.445, 4.292, 15.304], [-4.336, 4.292, 15.304], [-7.227, -1.43, 15.304], [-10.118, -1.43, 15.304], [-1.445, 1.43, 15.304], [-4.336, 1.43, 15.304], [-7.227, 1.43, 15.304], [-8.672, 0.0, 13.216], [0.0, 2.861, 13.216], [-2.891, 2.861, 13.216], [-5.781, 2.861, 13.216], [-8.672, 2.861, 13.216], [0.0, 0.0, 13.216], [-2.891, 0.0, 13.216], [-5.781, 0.0, 13.216], [-7.227, -1.43, 11.129], [-10.118, -1.43, 11.129], [-1.445, 1.43, 11.129], [-4.336, 1.43, 11.129], [-7.227, 1.43, 11.129], [-10.118, 1.43, 11.129], [-1.445, 4.292, 11.129], [-4.336, 4.292, 11.129], [-5.781, 2.861, 9.038], [-8.672, 2.861, 9.038], [0.0, 0.0, 9.038], [-2.891, 0.0, 9.038], [-5.781, 0.0, 9.038], [-8.672, 0.0, 9.038], [0.0, 2.861, 9.038], [-2.891, 2.861, 9.038], [-4.336, 1.43, 7.0], [-7.227, 1.43, 7.0], [-10.118, 1.43, 7.0], [-1.445, 4.292, 7.0], [-4.336, 4.292, 7.0], [-7.227, -1.43, 7.0], [-10.118, -1.43, 7.0], [-1.445, 1.43, 7.0]]}, "structure_after_dft": {"cell_A": [[0.0, 5.722, 0.0], [-11.563, -2.861, 0.0], [0.0, 0.0, 30.381]], "symbols": ["Mo", "Se", "Se", "Mo", "Se", "Se", "Mo", "Se", "Se", "Mo", "Se", "Se", "Mo", "Se", "Se", "Mo", "Se", "Se", "Mo", "Se", "Se", "Ag", "Ag", "Ag", "Ag", "Ag", "Ag", "Ag", "Ag", "Ag", "Ag", "Ag", "Ag", "Ag", "Ag", "Ag", "Ag", "Ag", "Ag", "Ag", "Ag", "Ag", "Ag", "Ag", "Ag", "Ag", "Ag", "Ag", "Ag", "Ag", "Ag", "Ag", "Ag", "Ag", "Ag", "Ag", "Ag", "Ag", "Ag", "Ag", "Ag", "Ag", "Ag", "Ag", "Ag", "Ag", "Ag", "Ag", "Ag"], "positions_A": [[-13.028, 3.91, 21.667], [-13.028, 5.815, 23.323], [-13.028, 5.806, 19.988], [-9.726, 3.908, 21.668], [-9.724, 5.814, 23.324], [-9.716, 5.808, 19.993], [-11.375, 6.761, 21.664], [-11.378, 8.671, 23.321], [-11.379, 8.674, 20.006], [-6.423, 3.904, 21.667], [-6.419, 5.812, 23.324], [-6.412, 5.811, 20.002], [-8.07, 6.764, 21.667], [-8.075, 8.673, 23.323], [-8.081, 8.672, 20.002], [-3.118, 3.9, 21.664], [-3.116, 5.81, 23.321], [-3.113, 5.813, 20.006], [-4.768, 6.769, 21.668], [-4.77, 8.675, 23.324], [-4.777, 8.669, 19.994], [0.013, -0.002, 17.289], [-2.908, -0.002, 17.289], [-5.819, -0.003, 17.292], [-8.708, -0.005, 17.292], [-0.015, 2.853, 17.288], [-2.874, 2.854, 17.288], [-5.745, 2.855, 17.293], [-8.637, 2.858, 17.292], [-10.118, 1.43, 15.269], [-1.445, 4.292, 15.269], [-4.336, 4.292, 15.269], [-7.227, -1.43, 15.269], [-10.118, -1.43, 15.269], [-1.445, 1.43, 15.269], [-4.336, 1.43, 15.269], [-7.227, 1.43, 15.269], [-8.672, 0.0, 13.217], [0.0, 2.861, 13.217], [-2.891, 2.861, 13.217], [-5.781, 2.861, 13.217], [-8.672, 2.861, 13.217], [0.0, 0.0, 13.217], [-2.891, 0.0, 13.217], [-5.781, 0.0, 13.217], [-7.227, -1.43, 11.17], [-10.118, -1.43, 11.17], [-1.445, 1.43, 11.17], [-4.336, 1.43, 11.17], [-7.227, 1.43, 11.17], [-10.118, 1.43, 11.17], [-1.445, 4.292, 11.17], [-4.336, 4.292, 11.17], [-5.781, 2.861, 9.126], [-8.672, 2.861, 9.126], [0.0, 0.0, 9.126], [-2.891, 0.0, 9.126], [-5.781, 0.0, 9.126], [-8.672, 0.0, 9.126], [0.0, 2.861, 9.126], [-2.891, 2.861, 9.126], [-4.336, 1.43, 7.11], [-7.227, 1.43, 7.11], [-10.118, 1.43, 7.11], [-1.445, 4.292, 7.11], [-4.336, 4.292, 7.11], [-7.227, -1.43, 7.11], [-10.118, -1.43, 7.11], [-1.445, 1.43, 7.11]]}}], "notes_on_the_results": {"notes": ["some of the sheet's atoms lie about a bond's length from the contact's, so mixed states may lie in its gap"]}, "run_times": ["starting structure from the learned potential PET-MAD, 2 runs (61 to 69 atoms): 48 to 53 s each on 16 vCPUs (AMD EPYC).", "r²SCAN+rVV10 relaxation in our DFT code, 2 runs (61 to 69 atoms): 222 to 303 s each on 16 vCPUs (AMD EPYC).", "r²SCAN+rVV10 single point in our DFT code (61 atoms): 487 s on 16 vCPUs (Intel Xeon).", "r²SCAN+rVV10 single points on the whole and its two parts in our DFT code, 2 runs (61 to 69 atoms): 272 to 447 s each on 16 vCPUs (AMD EPYC, Intel Xeon).", "r²SCAN+rVV10 single point in our DFT code (69 atoms): 509 s on 60 vCPUs (AMD EPYC).", "single point in r²SCAN+rVV10, in our DFT code (40 atoms): 318 s on 8 vCPUs (Intel Xeon).", "single point in r²SCAN+rVV10, in our DFT code (48 atoms): 148 s on 16 vCPUs (Intel Xeon)."]}